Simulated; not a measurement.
{"formula": "CrTi(PO4)2", "space_group": "P1", "property": "effective masses", "method": {"name": "r²SCAN+U without spin–orbit coupling or phonons, as the bare bands' conductivity masses, averaged over each edge's carriers at 300 K", "program": "The DFT code and BoltzTraP2 26.3.1"}, "notes": ["A carrier's mass is the harmonic mean over directions.", "The distance to the next band is the least at one k-point, among the states within 0.1 eV of the edge.", "The moments are held in their order, which a real crystal may have lost at 300 K. Another order, even of nearly the same energy, can halve or double a heavy mass.", "Values are capped at 50 mₑ. A heavier mass is only rough, and the interpolation's noise can make it far too light.", "These masses can depend strongly on the U, and with the same U two codes differed by a quarter in one of our tests. Real carriers in such a crystal may hop as small polarons, which are left out.", "The remaining notes are on the crystal's structure and ground state.", "In our tests on oxides, the gap in r²SCAN with a U missed measured ones by 0.5 eV on average, and was about as often too wide as too narrow.", "r²SCAN+U can choose the wrong magnetic order, or give one to a crystal that really has none."], "caution": "Some of these results are doubtful; see the notes after them.", "structure": {"cell": {"a": 8.447, "b": 8.545, "c": 8.586, "alpha": 60.31, "beta": 61.48, "gamma": 59.45}, "sites": [["Cr", "1a", 0, 0, 0], ["Cr", "1a", 0.0794, 0.6383, 0.6393], ["Cr", "1a", 0.5037, 0.4946, 0.5021], ["Ti", "1a", 0.4381, 0.854, 0.8525], ["Ti", "1a", 0.5611, 0.1437, 0.1471], ["Ti", "1a", 0.9253, 0.3593, 0.3576], ["P", "1a", 0.2362, 0.2486, 0.9608], ["P", "1a", 0.2449, 0.5474, 0.2505], ["P", "1a", 0.2574, 0.9469, 0.5382], ["P", "1a", 0.7453, 0.0416, 0.4625], ["P", "1a", 0.756, 0.453, 0.7541], ["P", "1a", 0.7671, 0.7544, 0.0279], ["O", "1a", 0.0703, 0.1052, 0.5073], ["O", "1a", 0.0588, 0.3031, 0.1176], ["O", "1a", 0.0607, 0.5164, 0.3121], ["O", "1a", 0.2334, 0.7429, 0.0866], ["O", "1a", 0.227, 0.0848, 0.9353], ["O", "1a", 0.2578, 0.9223, 0.7277], ["O", "1a", 0.2587, 0.4086, 0.7708], ["O", "1a", 0.2821, 0.7497, 0.5494], ["O", "1a", 0.2768, 0.5485, 0.4125], ["O", "1a", 0.4314, 0.9964, 0.3759], ["O", "1a", 0.4207, 0.1783, 1.0094], ["O", "1a", 0.4209, 0.3847, 0.1812], ["O", "1a", 0.5763, 0.6107, 0.8277], ["O", "1a", 0.5807, 0.828, 0.9812], ["O", "1a", 0.5698, 0.9923, 0.621], ["O", "1a", 0.7236, 0.45, 0.5934], ["O", "1a", 0.7191, 0.2376, 0.4554], ["O", "1a", 0.7448, 0.5934, 0.2172], ["O", "1a", 0.7428, 0.0717, 0.2714], ["O", "1a", 0.7755, 0.9161, 0.0576], ["O", "1a", 0.7689, 0.2562, 0.9166], ["O", "1a", 0.9375, 0.4876, 0.6937], ["O", "1a", 0.9436, 0.703, 0.8688], ["O", "1a", 0.9323, 0.8821, 0.4905]], "relaxed_in": "r²SCAN+U (U = 1 eV on Cr and 1.4 eV on Ti)", "starting_structure": "a calculated one from the Materials Project"}, "values": {"electron_mass_mₑ": "over 50", "electron_masses_by_direction_mₑ": {"along a": 42, "at 3° from [01−1]": "over 50", "at 4° from [1−1−1]": "over 50"}, "electron_density_of_states_mass_mₑ": 14, "effective_density_of_conduction_states_at_300_K_per_cm3": 1.3e+21, "distance_to_the_next_conduction_band_of_its_spin_eV": 0.1, "hole_mass_mₑ": "over 50", "hole_masses_by_direction_mₑ": {"at 4° from a": "over 50", "at 5° from [01−1]": "over 50", "at 2° from [1−1−1]": "over 50"}, "hole_density_of_states_mass_mₑ": 16, "effective_density_of_valence_states_at_300_K_per_cm3": 1.6e+21, "distance_to_the_next_valence_band_of_its_spin_eV": 0.13}, "ground_state": {"method": "r²SCAN+U", "program": "dft", "energy_above_hull_meV_per_atom": 33, "magnetic_order": "antiferromagnetic", "kind_of_order_is_decided_in_this_method": false}, "notes_on_the_results": {"notes": ["Electrons: 41.9 mₑ along a, 520 at 3° from [01−1] and 1100 at 4° from [1−1−1], with a harmonic mean of 110. Their density-of-states mass, with all bands and valleys, is 14.0 mₑ. At the edge's own wavevector, the next band of its spin lies 0.14 eV higher. Among the states within 0.1 eV of the edge, that vertical distance falls to about 0.10 eV.", "Holes: 200 mₑ at 4° from a, 510 at 5° from [01−1] and 22000 at 2° from [1−1−1], with a harmonic mean of 420. Their density-of-states mass, with all bands and valleys, is 16.1 mₑ. At the edge's own wavevector, the next band of its spin lies 0.18 eV lower. Among the states within 0.1 eV of the edge, that vertical distance falls to about 0.13 eV.", "The gap of these bands, 0.80 eV, is well under HSE06's, 1.63, but HSE06 can overstate the gaps of such compounds, so either may be the nearer.", "The magnetic cell is twice as large as the crystal's primitive cell. That folds the bands, so the next band can be the same one, brought from another wavevector.", "The remaining notes are on the crystal's structure and ground state.", "The magnetic order is undecided, since the lowest states are too close to rank with confidence."], "on_the_method": {"known_error": "We have no test on magnets or on bands as narrow as its electrons' and holes', whose masses depend strongly on the functional and the U, and whose real carriers often hop as small polarons."}}, "run_times": {"this_property": ["r²SCAN+U single point with band energies, 4 runs (72 atoms, 72 k-points, spin-polarised): from 3.5 min (bands at 36 k-points) to 21 min (bands at 320 k-points) on 16 vCPUs (AMD EPYC), summing to 47 min.", "BoltzTraP2, band interpolation and Boltzmann transport (72 atoms, 28 bands, 36 irreducible k-points): 6 s on 4 vCPUs (AMD EPYC).", "Together these used 13 vCPU-hours."]}}